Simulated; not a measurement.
{"formula": "BaPd6Sn4", "space_group": "P-6m2", "property": "Mössbauer parameters", "of": {"nucleus": "119Sn"}, "method": {"name": "r²SCAN", "program": "dft", "known_error": "In our tests its isomer shifts missed 27 measured ones by 0.12 mm/s on average, and its splittings were typically a quarter off, and too large for tin(II)."}, "notes": ["The parameters are for atoms at rest. Velocities are for the γ ray of 23.87 keV. The splitting has the sign of eQVzz, for the excited level's tabulated quadrupole moment Q of −132 mb (Stone, IAEA, INDC(NDS)-0833, 2021). A site's number counts its element's sites in the structure's order.", "The isomer shift is against CaSnO₃ or SnO₂, from the density at the nucleus by a straight line that is fitted to the measured shifts of 27 sites. How well it ranks similar crystals hasn't been tested.", "Spin–orbit coupling is left out, which can move the gradients at and beside Sn. In our tests it moved some heavy elements' by next to nothing, and Bi's in Bi₂Se₃ by over half."], "structure": {"cell": {"a": 7.642, "c": 4.381}, "sites": [["Ba", "1a", 0, 0, 0], ["Pd", "3j", 0.5382, 0.4618, 0], ["Pd", "3k", 0.2075, 0.7925, 0.5], ["Sn", "1c", "1/3", "2/3", 0], ["Sn", "3k", 0.8019, 0.1981, 0.5]], "relaxed_in": "r²SCAN", "starting_structure": "a calculated one from the Alexandria database"}, "values": {"sites": {"Sn1": {"isomer_shift_mm_per_s": 1.64, "quadrupole_splitting_mm_per_s": 0.26, "Vzz_1e21_V_per_m2": -3.13, "asymmetry": 0, "Vzz_axis": "along c"}, "Sn2": {"isomer_shift_mm_per_s": 1.91, "quadrupole_splitting_mm_per_s": -0.67, "Vzz_1e21_V_per_m2": 7.73, "asymmetry": 0.5, "Vzz_axis": "at right angles to c"}}, "mean_isomer_shift_mm_per_s": 1.84}, "ground_state": {"method": "r²SCAN", "program": "dft", "energy_above_hull_meV_per_atom": 27, "magnetic_order": "none"}, "notes_on_the_results": {"notes": ["At Sn1, a coarser mesh of k-points changes the quadrupole splitting by 0.01 mm/s.", "By Löwdin's projections, Sn1's valence shell holds 1.40 s and 2.70 p electrons, of which the p orbital along the axis of Vzz holds 0.93 electrons, and the two across it 0.88 each on average; Sn2's valence shell holds 1.38 s and 2.69 p electrons, of which the p orbital along the axis of Vzz holds 0.82 electrons, and the two across it 0.94 each on average. These counts move charge from anions to cations, so they compare only between sites with like neighbours, and to about 0.03 electron. In our tests an imbalance of under 0.2 electron followed the gradient poorly. In a few test crystals an s electron was worth about +3.6 mm/s of shift, and a p electron −0.4."]}, "run_times": {"this_property": ["r²SCAN single point with electric field gradients (11 atoms, 1,215 k-points): 21 s on 16 vCPUs (AMD EPYC).", "r²SCAN single point with electric field gradients (11 atoms, 539 k-points): 38 s on 4 vCPUs (AMD EPYC).", "r²SCAN single point (11 atoms, 539 k-points): 57 s on 4 vCPUs (AMD EPYC).", "Together these used 12 vCPU-minutes."]}}